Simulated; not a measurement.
{"formula": "SrPd2Al5", "space_group": "Immm", "property": "surface energy and work function", "of": {"face": "(0 1 1)", "terminations": ["Sr, with Al at 0.94 Å beneath it as cut", "Al, with Pd at 0.61 Å beneath it as cut"]}, "method": {"name": "r²SCAN on a slab", "program": "dft", "known_error": "In our r²SCAN tests, work functions were 0.2 eV too low on average and up to 0.7 (37 faces of 16 crystals), and five elements' mean surface energies within 21% of measurement; compounds' are untested."}, "notes": ["The surface stress is rough: in our test on one face of a metal, it went from 0.8 to 1.9 N/m with the mesh and the thickness.", "The cut breaks 27.4 Sr–Al (3.44 to 3.73 Å), 7.8 Al–Al (2.96 Å), 7.8 Pd–Al (2.53 Å) and 7.8 Sr–Pd (3.33 Å) bonds per nm², for the two new faces together.", "The slab's two sides differ, so its energy and stress are their means, and any pair of numbers is in the order of the terminations.", "The slab is bare and stoichiometric. A learned potential (PET-OMat) chose its cut and starting positions, from which r²SCAN relaxed it, with its middle held. A reconstruction may have been missed, and no other thickness was tried."], "structure": {"cell": {"a": 4.11, "b": 7.346, "c": 10.009}, "sites": [["Sr", "2a", 0, 0, 0], ["Pd", "4j", 0.5, 0, 0.2612], ["Al", "2d", 0.5, 0, 0.5], ["Al", "8l", 0, 0.1876, 0.346]], "relaxed_in": "r²SCAN", "starting_structure": "a calculated one from the Open Quantum Materials Database", "slab": {"atoms": 24, "thickness_A": 17.8, "surface_cell": {"a": 4.11, "b": 6.54, "gamma": 71.7}}}, "values": {"mean_surface_energy_J_per_m2": 1.31, "work_function_eV": [2.38, 4.25], "mean_tensile_surface_stress_averaged_over_directions_N_per_m": 0.6, "outer_atoms_move_out_from_slab_middle_A": [{"Sr": -0.2}, {"Al": -0.28}]}, "ground_state": {"method": "r²SCAN", "program": "dft", "energy_above_hull_meV_per_atom": 0, "magnetic_order": "none"}, "notes_on_the_results": {"notes": ["Another cut of this face gives 1.31 J/m²."]}, "run_times": {"this_property": ["The learned potential PET-OMat, first guess at the structure, which DFT may not use (8 atoms): 8 s on 4 vCPUs (AMD EPYC).", "The learned potential PET-OMat, screening and relaxations of candidate slabs, 3 runs (at most 112 atoms): from 24 s (1 face) to 2.4 min (13 faces) on 16 vCPUs, summing to 3.7 min.", "r²SCAN relaxation in a fixed cell, 4 runs (cell with vacuum): from 19 s (32 atoms, 25 k-points, 4 steps) to 83 s (24 atoms, 81 k-points, 4 steps) on 16 vCPUs, summing to 2.9 min.", "r²SCAN single point, 8 runs: from 10 s (8 atoms, 1,536 k-points) to 1.8 min (24 atoms, 196 k-points, cell with vacuum) on 16 vCPUs, summing to 8.1 min.", "Together these used 3.9 vCPU-hours.", "These runs were for 4 cuts of its faces together."]}}